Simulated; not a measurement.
{"step": "CH* → C* + H*", "face": "Mo₃Si(110)", "about": "Part of a network of reactions for the thermal atomic layer deposition of Mo3Si on itself. The slab was cut from the crystal at rev-vdW-DF2's lattice (a = 4.891 Å), and is 6.7 Å thick, with its lowest 44% of atoms held and Si outermost. In rev-vdW-DF2 it had the lowest surface energy of 15 endings of 5 low-index faces that aren't polar, each in its smallest cell, at chemical potentials midway between those of the film's equilibria with its two neighbouring solids. In rev-vdW-DF2's tests of this slab with Cl, CO and an adatom, a finer k-mesh than the energies' moved an energy of adsorption by up to 0.008 eV (0.5%), a wider cell (where the site was the same) by 0.005 eV (0.3%), and more held layers by 0.05 eV (3.1%), where the percentages are of those energies' mean size.", "method": "Plane-wave PAW DFT in our DFT code. rev-vdW-DF2 made the structures and vibrations, from starts that learned potentials proposed, and r²SCAN+rVV10, optB88-vdW and RPBE are single points on those structures. optB88-vdW is close kin to rev-vdW-DF2, so their agreement shows little, and RPBE has no dispersion, so it binds large fragments too weakly. A star marks what is adsorbed. Each fragment is alone in its cell on a clean face, where a film that grows is crowded and rough. Energies are electronic, with no zero-point energy unless they say so. The slab is Mo48Si24, with its lowest 32 atoms held, in a cell of 1.35 nm² by 22.5 Å, with a dipole correction. Its k-mesh is 2×2 shifted for structures and 3×3 shifted for energies, which are extrapolated from a Gaussian smearing of 0.2 eV. Each energy had a search for lower electronic states. rev-vdW-DF2's also tested for a magnet, and the other methods have spin only where it found one. Wavenumbers are with the slab held still, so by the reduced mass the stretch of a bond to one of its atoms is too low, by up to about half where that atom is much the lighter. Reactants and products are each at their lowest found, and apart, from runs that aren't among those timed here. Atoms count as bonded within 1.22 times the sum of their covalent radii plus 0.1 Å, and hollows of different stacking aren't told apart.", "search": "The learned potential PET-MAD began 18 scans and 40 guesses with the bonds half made, and refined the lowest, which it also tried at 24 other places. Another learned potential climbed from 32 copies of the lowest tops. DFT tried 4 of the lowest paths, and a lower one may exist. Moves between sites and conformers are taken to be faster than the step. One calculator jumped between all these structures, which is the likely cause of any warning on its trajectory's energy.", "known_errors": ["Against 15 barriers of small molecules on Ru, Rh, Ir and NiAl, derived from measurements (three are those of functionals that match molecular beams, one of them RPBE), the mean absolute error was 0.41 eV (46% of the mean size) in rev-vdW-DF2, 0.50 (55%) in r²SCAN+rVV10, 0.35 (39%) in optB88-vdW and 0.16 (18%) in RPBE. On average rev-vdW-DF2 put the 7 from the gas 0.56 eV (77%) too low, the 5 splittings on the surface 0.29 eV (31%) too low and the 3 recombinations 0.28 eV (22%) too high. In rev-vdW-DF2, 29 differences between them of over 0.2 eV (0.87 on average) were 58% off, and 86% had the right sign. So rev-vdW-DF2 missed our pass mark (0.2 eV and 25%, with differences under 50% off and 85% right in sign). RPBE met it. Trends between faces are barely tested. No measured case had a halogen, a precursor or a large ligand, or was on Mo or a silicide.", "A random 162 steps were searched again on PET-MAD alone, about three times as hard and from another seed. In rev-vdW-DF2 its top was over 0.1 eV lower (about 14% of a typical barrier) in 24, and that much higher in 11. Only 10 of the lower ones were converged saddles that lead to the products, and those were at most 0.5 eV lower.", "As a test of the program alone, VASP made r²SCAN+rVV10 single points on the same structures for 1099 steps of smaller fragments without spin. Its barriers differed from our DFT code's by a mean 0.004 eV (0.6% of their mean size), and by at most 0.03."], "outcome": "The top is a saddle that was converged on DFT's forces, with a negative curvature along its mode. DFT relaxations from its two sides gave the structures before and after it. Those could stop at 0.05 eV/Å, so either may be a shelf and no true minimum.", "top_above_the_reactants_eV": {"rev-vdW-DF2": 1.3, "r²SCAN+rVV10": 1.41, "optB88-vdW": 1.34, "RPBE": 1.41, "range": "0.11 eV, 8% of their mean size (0.11 eV without RPBE)"}, "reaction_energy_eV": {"rev-vdW-DF2": 1.02, "r²SCAN+rVV10": 1.06, "optB88-vdW": 1.1, "RPBE": 1.14, "range": "0.12 eV, 11% of their mean size (0.08 eV without RPBE)", "signs": "agree"}, "rates": {"about": "By transition-state theory, at kT/h over the highest in free energy of the top and the two sides, with no tunnelling, diffusion or count of equivalent paths. Where two fragments meet, a constant is per site, and is to be multiplied by both coverages. The adsorbate's atoms vibrate harmonically on a rigid slab, with imaginary modes and those under 50 cm⁻¹ raised to that, which understates the entropy of what is loosely bound.", "°C": [200, 300, 400], "forward": {"rev-vdW-DF2_zero_point_change_to_the_top_eV": -0.13, "rev-vdW-DF2_prefactor_over_the_top_at_300_°C_per_s": "9.0e+12", "log10_rate_constant_per_s": {"rev-vdW-DF2": [0.4, 2.7, 4.2], "r²SCAN+rVV10": [-0.8, 1.7, 3.4], "optB88-vdW": [0.0, 2.3, 3.9], "RPBE": [-0.7, 1.8, 3.5], "range": [1.2, 1.0, 0.8], "range_without_RPBE": [1.2, 1.0, 0.8]}}, "backward": {"rev-vdW-DF2_zero_point_change_to_the_top_eV": -0.06, "rev-vdW-DF2_prefactor_over_the_top_at_300_°C_per_s": "1.4e+13", "log10_rate_constant_per_s": {"rev-vdW-DF2": [10.8, 11.2, 11.6], "r²SCAN+rVV10": [9.9, 10.5, 11.0], "optB88-vdW": [11.1, 11.5, 11.8], "RPBE": [10.8, 11.3, 11.6], "range": [1.2, 1.0, 0.8], "range_without_RPBE": [1.2, 1.0, 0.8]}}}, "in_rev-vdW-DF2": {"apart": {"CH*": "C to 2 Mo and 1 Si", "C*": "C to 3 Mo and 1 Si", "H*": "H to 3 Mo"}, "along_the_path": {"before": {"eV_against_the_top_on_the_structures_mesh": -0.97, "parting_C1–H2_Å": 1.1, "bonded": "C to 3 Mo and 1 Si"}, "top": {"eV_against_the_top_on_the_structures_mesh": 0.0, "parting_C1–H2_Å": 1.61, "bonded": "C to 3 Mo and 1 Si; H to 1 Mo"}, "after": {"eV_against_the_top_on_the_structures_mesh": -0.48, "parting_C1–H2_Å": 2.48, "bonded": "C to 3 Mo and 1 Si; H to 1 Mo"}}, "at_the_top": {"bonds_to_the_slab_Å": {"C1–Si(s)": [1.85], "C1–Mo(s)": [2.04, 2.18, 2.18], "H2–Mo(s)": [1.79]}, "bader_charge_e": -1.51, "bader_charges_e": {"C1": -1.4, "H2": -0.11}, "work_function_eV": {"clean": 4.7, "with_it": 4.78}, "d_band_centre_of_the_bonded_atoms_when_clean_eV": -0.36, "largest_move_of_a_slab_atom_Å": 0.42, "wavenumbers_cm-1": "1063i 332 360 474 698 1609", "structure_Å": "C1 0.00 0.00 0.15; H2 0.68 0.95 1.26; Mo(s) 0.91 -0.91 -1.60; Mo(s) -1.16 0.55 -1.60; Mo(s) 1.14 1.62 -0.34; Si(s) -1.07 -1.51 0.15"}}, "run_times": ["a search for a fragment's poses with the learned potential PET-MAD (74 atoms): 125 s on 16 vCPUs (AMD EPYC).", "a search for a step's saddles with the learned potential PET-MAD (74 atoms): 517 s on 16 vCPUs (AMD EPYC).", "rev-vdW-DF2 search for a saddle and its ends in our DFT code, with the learned potential PET-MAD choosing the steps, 2 runs (74 atoms): 544 to 761 s each on 16 vCPUs (AMD EPYC).", "rev-vdW-DF2 relaxation of a slab in our DFT code (72 atoms): 31 s on 16 vCPUs (AMD EPYC).", "rev-vdW-DF2 single point on a slab in our DFT code, with a search for lower electronic states, 3 runs (72 to 74 atoms): 19 to 374 s each on 16 vCPUs (AMD EPYC).", "r²SCAN+rVV10 single point on a slab in our DFT code, with a search for lower electronic states, 2 runs (72 to 74 atoms): 95 to 206 s each on 16 vCPUs (AMD EPYC).", "optB88-vdW single point on a slab in our DFT code, with a search for lower electronic states, 2 runs (72 to 74 atoms): 30 to 87 s each on 16 vCPUs (AMD EPYC).", "RPBE single point on a slab in our DFT code, with a search for lower electronic states, 2 runs (72 to 74 atoms): 39 to 68 s each on 16 vCPUs (AMD EPYC).", "searches for saddles and their ends with a learned potential, and not DFT (74 atoms): 16 s on one shared H100.", "rev-vdW-DF2 force constants of an adsorbate by finite differences in our DFT code (74 atoms): 193 s on 16 vCPUs (AMD EPYC)."]}